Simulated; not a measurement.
{"formula": "Gd2Pd2O5", "space_group": "P4_2/m", "property": "lattice thermal conductivity", "of": {"temperature_K": 600}, "method": {"name": "the phonons' Boltzmann equation with three-phonon, four-phonon and isotope scattering but none by spins, and wave-like tunnelling between branches, on forces from r²SCAN", "program": "The DFT code, phono3py 4.13 and FourPhonon 1.3, with our own scripts for the force constants", "known_error": "In our test of r²SCAN near 300 K on 44 crystals that are bonded in three dimensions, it lay typically 13% above single crystals' measured values and 50% above polycrystals', and one in ten was off by a factor of 2. None of those was a metal or a magnet, or held hydrogen."}, "notes": ["The crystal is taken as perfectly ordered, and any mixing of its elements on one kind of site, as in a solid solution, would usually lower the conductivity, and greatly if their masses differ widely.", "The conductivity is a mean over directions, for the perfect lattice as it is at 0 K, whether or not that survives to this temperature.", "The force constants were fitted to the forces in 78 randomly displaced supercells, with Born charges found by perturbation theory with PBEsol, on the crystal as relaxed in that.", "The forces are those of the antiferromagnetic state that was calculated, at 0 K. Heat that the spins carry is left out, and so is their scattering of phonons. That scattering would lower the lattice's part, above all where the spins are disordered. In our test at 300 K, MnF₂, MnO and MnTe, and NiO and Fe₂O₃ with a U, came out at 0.7 to 1.4 times their measured conductivities, but Cr₂O₃ at 3.4 times.", "The strongest bonds set the cubic forces' share, which says little of a loosely held atom.", "The carriers' medians are weighted by the heat that each mode carries, and that of the free path needn't be the product of the other two. These medians follow whichever modes still carry the heat, so more scattering can raise them.", "Branches are counted from the lowest at each wavevector.", "The phonons' mesh has 441 wavevectors, and a listed mode's share of the heat is that of all its equivalent wavevectors together. The modes nearest Γ also stand for the longer waves that the mesh misses, so their shares, and those of the lowest frequencies, depend on the mesh.", "Tunnelling between branches is in the conductivity, and is left out of the shares of the heat and of the medians.", "The heat capacity and the diffusivity too are the vibrations' alone.", "Wavevectors q are in the reciprocal axes of the conventional cell.", "The remaining notes are on the crystal's structure and ground state.", "The gap in r²SCAN is typically 20 to 30% too narrow, by our tests.", "r²SCAN can choose the wrong magnetic order, or give one to a crystal that really has none."], "values": {"conductivity_W_per_m_K": 3.3, "conductivity_by_axis_W_per_m_K": {"a": 2.9, "b": 2.9, "c": 4.2}, "isotopically_pure_conductivity_W_per_m_K": 3.3, "conductivity_in_100_nm_grains_W_per_m_K": 2.5, "conductivity_by_axis_within_one_100_nm_grain_W_per_m_K": {"a": 2.1, "b": 2.1, "c": 3.3}, "frequency_below_which_heat_is_carried_in_100_nm_grains_cm-1": {"50%": 61, "90%": 298}, "percent_of_heat_by_the_lowest_three_branches_in_100_nm_grains": 63, "lattice_thermal_diffusivity_mm2_per_s": 1.1, "isochoric_heat_capacity_MJ_per_m3_K": 3.04, "heat_carriers": {"median_free_path_nm": 25, "median_speed_km_per_s": 3.0, "median_lifetime_ps": 7.8, "percent_of_heat_capacity_that_carries_half_the_heat": 0.52}, "frequency_below_which_heat_is_carried_cm-1": {"50%": 51, "90%": 191}, "percent_of_heat_by_frequency_cm-1": {"0 to 50": 46, "50 to 100": 31, "100 to 150": 8, "150 to 200": 5, "200 to 250": 2, "250 to 300": 0, "300 to 350": 1, "350 to 400": 1, "400 to 450": 1, "over 450": 4}, "percent_of_heat_by_branch": {"1": 15, "2": 33, "3": 24, "4": 2, "5": 2, "6": 1, "7 to 54": 23}, "modes_that_carry_the_most_heat": [{"branch": 2, "at": "q = (1/7, 0, 1/9)", "equivalent_wavevectors": 8, "frequency_cm-1": 32, "speed_km_per_s": 3.2, "lifetime_ps": 37, "percent_of_heat": 6.7}, {"branch": 3, "at": "q = (1/7, 0, 0)", "equivalent_wavevectors": 4, "frequency_cm-1": 38, "speed_km_per_s": 5.2, "lifetime_ps": 21, "percent_of_heat": 6.2}, {"branch": 3, "at": "q = (0, 0, 1/9)", "equivalent_wavevectors": 2, "frequency_cm-1": 41, "speed_km_per_s": 5.9, "lifetime_ps": 33, "percent_of_heat": 5.4}, {"branch": 2, "at": "q = (1/7, 0, 0)", "equivalent_wavevectors": 4, "frequency_cm-1": 20, "speed_km_per_s": 3.9, "lifetime_ps": 33, "percent_of_heat": 5.3}, {"branch": 2, "at": "q = (1/7, 1/7, 1/9)", "equivalent_wavevectors": 8, "frequency_cm-1": 38, "speed_km_per_s": 3.2, "lifetime_ps": 22, "percent_of_heat": 3.5}, {"branch": 3, "at": "q = (1/7, 0, 1/9)", "equivalent_wavevectors": 8, "frequency_cm-1": 50, "speed_km_per_s": 4.9, "lifetime_ps": 8.0, "percent_of_heat": 3.4}, {"branch": 3, "at": "q = (1/7, 1/7, 0)", "equivalent_wavevectors": 4, "frequency_cm-1": 54, "speed_km_per_s": 4.9, "lifetime_ps": 13, "percent_of_heat": 2.8}, {"branch": 1, "at": "q = (1/7, 0, 1/9)", "equivalent_wavevectors": 8, "frequency_cm-1": 24, "speed_km_per_s": 3.1, "lifetime_ps": 16, "percent_of_heat": 2.7}], "heat_capacity_weighted_anharmonic_linewidth_percent_of_frequency": 3.2, "cubic_forces_at_classical_thermal_displacements_percent_of_harmonic": 22, "four_phonon_percent_of_heat_carrying_phonons_scattering": 12, "tunnelling_percent_of_conductivity": 13}, "structure": {"cell": {"a": 6.472, "c": 5.507}, "sites": [["Gd", "4j", 0.1046, 0.2583, 0], ["Pd", "4j", 0.4043, 0.6997, 0], ["O", "2e", 0, 0, 0.25], ["O", "8k", 0.1919, 0.6029, 0.2417]], "relaxed_in": "r²SCAN", "starting_structure": "a guess, made by putting other elements into another crystal's structure, and relaxing or resizing it with learned potentials"}, "ground_state": {"method": "r²SCAN", "program": "dft", "energy_above_hull_meV_per_atom": 0, "magnetic_order": "antiferromagnetic"}, "notes_on_the_results": {"notes": ["The conductivity would be 13% higher without four-phonon scattering, and unchanged in the relaxation-time approximation.", "Our own correction for the longest sound waves, which phono3py's mesh samples poorly, gives 14% of the conductivity.", "The grains' walls are taken to scatter every phonon. The conductivity in grains includes 0.45 W/(m K) of tunnelling, which was calculated again with the walls' scattering added to the modes' widths. The values by axis within one grain include tunnelling.", "Tunnelling isn't calculated again for the mean values without four-phonon scattering and with one isotope of each element, but is held at 0.45 W/(m K).", "By the fitted force constants, the lowest optical mode at Γ is 96 cm⁻¹, moving the atoms mostly along c, with 85% of its kinetic energy on Gd; and the lowest mode of the waves that double the cell, at X, is 51 cm⁻¹, moving the atoms mostly along c, with 86% of its kinetic energy on Gd. A mode can be low because its atoms are heavy, so these shares needn't show which atom is held most loosely.", "A separate calculation of its harmonic spectrum, by frozen waves, found no imaginary mode at its own wavevectors."]}, "run_times": {"this_property": ["Drawing of randomly displaced supercells: 3 s on 4 vCPUs (AMD EPYC).", "r²SCAN single point, 82 runs (spin-polarised): from 28 s (54 atoms, 2×2×2 k-mesh) to 4.0 min (90 atoms, 18 k-points) on 16 vCPUs, summing to 1.8 h.", "PBEsol single point (18 atoms, 36 k-points, spin-polarised): 22 s on 4 vCPUs (Intel Xeon).", "PBEsol single point (18 atoms, 160 k-points, spin-polarised): 21 s on 16 vCPUs (Intel Xeon).", "PBEsol relaxation (18 atoms, 36 k-points, spin-polarised, 6 steps): 13 s on 16 vCPUs (Intel Xeon).", "PBEsol single point with band energies, 2 runs (18 atoms, 160 k-points, spin-polarised): 27 s (bands at 35 k-points) and 29 s (bands at 114 k-points) on 16 vCPUs (Intel Xeon).", "PBEsol DFPT permittivity and Born charges with their ground state (18 atoms, 96 k-points, further k-points of its own for the field's response, spin-polarised): 98 s on 16 vCPUs (Intel Xeon).", "phono3py and FourPhonon, phonon Boltzmann transport with three-phonon scattering and randomly sampled four-phonon processes, after a fit of force constants to given forces (18 atoms, 441 three-phonon q-points): 5.2 min on 16 vCPUs (AMD EPYC).", "Together these used 31 vCPU-hours."]}}